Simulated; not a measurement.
{"formula": "CsRb3K2I6", "space_group": "C2/m", "property": "refractive index and optical absorption", "method": {"name": "r²SCAN with spin–orbit coupling, by independent particles, with the shift that would give HSE06's gap without the coupling, and without excitons, local fields or phonons", "program": "dft", "known_error": "In our tests it missed 15 measured gaps of compounds of Tl, Pb or Bi by 0.4 eV on average, mostly too low, and eight refractive indices were 4% too high."}, "notes": ["Each transition is smeared by 0.1 eV, which limits how well an onset is placed.", "The onsets rest on HSE06's gap, which is too narrow in such halides, and leave out excitons, which lower a real edge and so take back part of that error. In our tests on five, that gap lay from 1.5 eV under the measured edge of absorption to 0.3 above it.", "The remaining notes are on the crystal's structure and ground state.", "The gap of a halide in r²SCAN+rVV10 is typically 25 to 35% too narrow, by our tests.", "With spin–orbit coupling a gap in r²SCAN+rVV10 is usually too narrow, so it needn't be nearer the real one than the gap without."], "values": {"refractive_index_at_long_wavelengths": 1.71, "electronic_permittivity": 2.91, "refractive_index_at_589_nm": 1.75, "birefringence_at_long_wavelengths": 0.001, "birefringence_at_589_nm": 0.002, "abbe_number": 26, "onset_of_direct_absorption_at_1_per_μm_eV": 4.7, "onset_above_band_gap_eV": 0.08, "onset_of_direct_absorption_at_10_per_μm_eV": 5.52, "direct_absorption_at_589_nm_per_μm": 0, "efficiency_of_an_ideal_solar_cell_0.5_μm_thick_by_direct_absorption_percent": 0.0}, "structure": {"cell": {"a": 22.394, "b": 5.139, "c": 10.314, "beta": 103.13}, "sites": [["Cs", "2a", 0, 0, 0], ["Rb", "2c", 0, 0, 0.5], ["Rb", "4i", 0.3362, 0, 0.1686], ["K", "4i", 0.3307, 0, 0.6627], ["I", "4i", 0.1686, 0, 0.5773], ["I", "4i", 0.1715, 0, 0.0949], ["I", "4i", 0.4947, 0, 0.7364]], "relaxed_in": "r²SCAN+rVV10", "starting_structure": "a calculated one from the Alexandria database"}, "ground_state": {"method": "r²SCAN+rVV10", "program": "dft", "energy_above_hull_meV_per_atom": 15, "magnetic_order": "none"}, "notes_on_the_results": {"notes": ["Every transition is moved up by 0.38 eV, which without the coupling would make the least direct gap 4.92 eV, as in HSE06. The coupling narrows r²SCAN's least direct gap by 0.31 eV, to 4.23 eV, which the shift makes 4.61 eV. It narrows r²SCAN's band gap by 0.31 eV, and the same change turns the 4.92 eV in HSE06 into 4.61 eV.", "The polarisations' onsets lie close together: their spread, from where one reaches 1 per μm to where all do, is 0.01 eV.", "Up to 12 eV, the mean ε₂, smoothed by 0.1 eV, has peaks of 4.4 at 6.9 eV and 4.4 at 8.4 eV.", "Without the coupling, by the same functional and shift, absorption would reach 1 per μm at 4.97 eV, which is 0.05 eV above its band gap of 4.92 eV; the index at 589 nm would be 1.74; the Abbe number would be 27.0; a film's efficiency would be 0.0%."]}, "run_times": {"this_property": ["r²SCAN single point (12 atoms, 25 k-points): 18 s on 4 vCPUs (Intel Xeon).", "r²SCAN single point (12 atoms, 80 k-points): 6 s on 16 vCPUs (AMD EPYC).", "r²SCAN single point with band energies (12 atoms, 25 k-points, bands at 49 k-points): 14 s on 16 vCPUs (Intel Xeon).", "r²SCAN single point with band energies (12 atoms, 25 k-points, bands at 5 k-points): 23 s on 4 vCPUs (Intel Xeon).", "HSE06 single point with band energies (12 atoms, 10 k-points, bands at 5 k-points): 17 s on 16 vCPUs (AMD EPYC).", "r²SCAN+SOC single point with band energies (12 atoms, 25 k-points, with a search for the band edges over many further k-points): 17 s on 16 vCPUs (AMD EPYC).", "r²SCAN+SOC single point with independent-particle optics (12 atoms, 36 k-points, 288-point k-mesh for the optics, 344 bands): 8.7 min on 16 vCPUs (Intel Xeon).", "r²SCAN single point with independent-particle optics (12 atoms, 36 k-points, 288-point k-mesh for the optics, 172 bands): 60 s on 16 vCPUs (Intel Xeon).", "r²SCAN single point with independent-particle optics (12 atoms, 36 k-points, 172 bands, k·p interpolation between the k-points): 2.6 min on 4 vCPUs (Intel Xeon).", "Together these used 3.0 vCPU-hours."]}}